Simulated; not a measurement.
{"formula": "HfMo2O8", "space_group": "C2/c", "property": "point defect", "of": {"defect": "interstitial O"}, "method": {"name": "r²SCAN supercell at one k-point, searched from several starting structures in PBEsol, relaxed in VASP, given its energies by single points in our DFT code, corrected for its size, and set against HSE06's band edges", "program": "VASP 6.6.1 for the supercells' structures, with our DFT code for their energies, our DFT code for the band edges and the permittivity, and pydefect 0.10.1 for the correction", "known_error": "This sort of defect wasn't checked systematically, but donors' levels deeper than 0.1 eV were 0.4 eV from measured ones on average, and anion vacancies' 0.6 eV; formation energies were 0.5 eV off for Schottky and Frenkel pairs, nearly all in halides, and a like calculation of neutral oxygen vacancies was 0.8 eV off. All those tests but the oxygen vacancies' had VASP's energies for the supercells, and not our DFT code's. The cells weren't relaxed again in our DFT code, which would usually change the energies only slightly. A capture's relaxation and emission peak are more sensitive to that."}, "notes": ["Charges from +2 to −2 were calculated, in a supercell of 88 atoms whose images lie 10.8 Å apart. There, at one mean-value k-point, away from Γ, VASP relaxed 17 defect structures with PBEsol, and then, with r²SCAN, the best at each charge that the defect held. A relaxation stops, often at its first step in the second functional, once it is predicted to gain under 4 meV more in the first or 8 meV in the second, and that gain is counted. One that runs out of steps may have up to 50 meV left. The size correction (after Kumagai and Oba) uses a static permittivity of 10.8 to 15.3 by axis.", "Each charge's spin was chosen in PBEsol, at a k-point that splits degenerate levels, so a higher one may be the true one. Only its likeliest places were calculated, so a lower one may have been missed. Only the nearest neighbours are listed, so longer bonds may be left out. In such a compound of Mo, HSE06's gap may be too wide as well as too narrow, and the levels' depths err with it. The edges' error also passes into the formation energies of charged states, and of those with a shallow or localised carrier.", "The remaining notes are on the crystal's structure and ground state.", "In a wide-gap oxide of Ti, V, Nb, Ta, Mo or W, the gap in r²SCAN is typically 0 to 15% below the measured edge of absorption, by our tests."], "caution": "Some of these results are doubtful; see the notes after them.", "structure": {"cell": {"a": 11.453, "b": 7.882, "c": 7.444, "beta": 122.28}, "sites": [["Hf", "4e", 0, 0.0192, 0.25], ["Mo", "8f", 0.2179, 0.278, 0.7577], ["O", "8f", 0.0931, 0.1127, 0.58], ["O", "8f", 0.1333, 0.4629, 0.6639], ["O", "8f", 0.1451, 0.2034, 0.2873], ["O", "8f", 0.1534, 0.1644, 0.9381]], "relaxed_in": "r²SCAN", "starting_structure": "a calculated one from the Materials Project"}, "values": {"host_band_gap_eV": 4.38, "stable_charges": [2, 0, -2], "transition_levels": [{"charges": "+2/0", "above_valence_band_eV": 1.86, "below_conduction_band_eV": 2.51}, {"charges": "0/-2", "above_valence_band_eV": 3.29, "below_conduction_band_eV": 1.09}], "formation_energy_with_fermi_level_at_valence_band_top_eV": {"+2": -1.46, "+1": 0.57, "0": 2.26, "-1": 6.36, "-2": 8.85}, "formation_energy_with_fermi_level_in_mid_gap_eV": 2.26, "growth_for_these_energies": {"favours_the_defect": "most", "chemical_potentials_from_elements_at_0_K_eV": {"O": -1.1}, "in_equilibrium_with": ["O₂ gas at 1000 K and 1 bar"]}, "opposite_growth": {"chemical_potentials_from_elements_at_0_K_eV": {"O": -1.52}, "in_equilibrium_with": ["solid HfO₂ from the Materials Project", "solid Mo₉O₂₆ from the Materials Project"], "adds_to_formation_energy_eV": 0.42}, "unpaired_electrons": {"+2": 2, "0": 0, "-2": 0}, "capture_of_a_carrier": {"charge_before": 2, "captures": "electron", "zero_phonon_line_eV": 2.35, "relaxation_energy_eV": 1.2, "mean_phonon_energy_meV": 43, "huang_rhys_factor": null, "classical_barrier_to_nonradiative_capture_eV": 0.27, "emission_peak_if_radiative_eV": 1.15, "emission_width_at_300_K_eV": 0.65}}, "ground_state": {"method": "r²SCAN", "program": "our DFT code", "energy_above_hull_meV_per_atom": 0, "magnetic_order": "none"}, "notes_on_the_results": {"notes": ["Aligned by the mean electrostatic potential, HSE06's valence-band top lies 0.68 eV below r²SCAN's, and its conduction-band bottom 0.38 eV above r²SCAN's, whose gap is 3.31 eV with the supercell's settings. These values leave out spin–orbit coupling, which hardly changes the ground state's gap. Unless it is said below, a deep level stays put while those edges move, so its depth changes by that edge's shift.", "The formation energies and levels are from single points in our DFT code with r²SCAN, at the same k-point, on the structures that VASP relaxed: the perfect cell's and the defect's at charges of +2, +1, 0, −1 and −2. The elements' energies are our DFT code's too, as the chemical potentials are. The structures, the spins, the orbitals that decide which states count and the relaxation that follows a capture are VASP's. So are r²SCAN's own gap and band edges above, and the energy by which the perfect crystal traps a carrier, which therefore compares only roughly with the energies here.", "The level (+2/0) takes more than one electron at once (negative U), and there the charge +1 lies 0.17 eV higher. The level (0/−2) takes more than one electron at once (negative U), and there the charge −1 lies 0.81 eV higher.", "At a charge of −2, it has 1 Mo at 1.79 Å and 1 Hf at 2.22 Å, and 2 O atoms have moved 1.0 to 1.1 Å away from it. At a charge of 0, it has 1 O at 1.48 Å. At a charge of +2, with two unpaired electrons and 96% of the atoms' spin on two O, it has 1 O at 1.22 Å, and one Mo atom has moved 1.1 Å away from it.", "From its element at 0 K, whatever else that would form, it costs 1.10 eV less.", "At a charge of +2 the defect can capture an electron from the conduction-band bottom, which frees 2.35 eV. The atoms then move, by 9.5 amu^½ Å in mass-weighted distance, and give 1.20 eV to phonons, so the emission peaks at 1.15 eV. Of that relaxation, 0.12 eV is the correction for the cell's size, mostly for the ions' polarisation beyond it. The motion and its forces are only those within the cell. By the forces that set off that motion, the phonons' mean energy is 43 meV, and so the Huang–Rhys factor is 28. That makes the band 0.53 eV wide at half its height in the cold, and 0.65 eV at 300 K. The two states' parabolas cross 0.27 eV up, which is the classical barrier to capture without light. Any error in HSE06's gap passes into these energies. This capture is at the level (+2/+1), 2.03 eV above the valence-band top and 2.35 eV below the conduction-band bottom. That isn't among the levels above, since the state at a charge of +1 misses being stable by 0.17 eV where it comes nearest. In that state, with one unpaired electron and 89% of the atoms' spin on two O, it has 1 O at 1.33 Å. Stiff modes rule the phonons' mean energy, and far softer ones the atoms' motion, so that Huang–Rhys factor can't be trusted. The electron is taken from its band's edge, though by this method it first traps itself in this crystal, by 0.57 eV, which would lower the zero-phonon line by as much. In our tests in GaN, this method's emission peaks were 0.15 to 0.9 eV too low.", "O₂ is taken as no richer than at 1000 K and 1 bar, and all else is at 0 K. With the Fermi level less than 0.73 eV above the valence-band top its energy is below zero, so it would form until it had pushed the Fermi level back.", "Another form of this crystal is 3 meV per atom lower, so this one may be unstable to a distortion that this supercell can't hold."]}, "run_times": {"this_property": ["Our DFT code, r²SCAN single point, 7 runs: from 14 s (22 atoms, 36 k-points) to 4.2 min (89 atoms, 1 k-point, spin-polarised, charged cell) on 4 vCPUs, summing to 12 min.", "Our DFT code, HSE06 single point with band energies (22 atoms, 3×3×3 k-mesh, bands at 3 k-points): 88 s on 16 vCPUs (AMD EPYC).", "Our DFT code, r²SCAN single point with band energies (22 atoms, 75 k-points, bands at 4 k-points): 17 s on 4 vCPUs (AMD EPYC).", "Our DFT code, r²SCAN DFPT Γ-point phonons, permittivity and Born charges with their ground state (22 atoms, 36 k-points, further k-points of its own for the field's response): 57 s on 16 vCPUs (AMD EPYC).", "pydefect, finite-size charge corrections, 18 runs: 2 to 4 s each on 4 vCPUs, summing to 56 s.", "Its runs, timed or not, include those on the perfect crystal, and any on an element, but not those behind its hull of competing phases."]}}